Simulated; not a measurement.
{"formula": "Sr(AsF6)F", "space_group": "P-1", "property": "surface energy and band edges", "of": {"face": "(1 -1 0)", "termination": "F, with F at 0.84 Å and F at 1.10 Å beneath it as cut"}, "method": {"name": "r²SCAN on a slab, with HSE06 for the band edges that are marked so", "program": "dft", "known_error": "In our tests on ten faces, ionisation energies were on average 0.4 eV off in HSE06 and 0.8 in r²SCAN, and up to 1.1 and 1.7 too low (MgO), and seven faces' affinities 0.3 and 0.4 eV off on average, and up to 0.9 and 1.2; the surface energy is untested."}, "notes": ["The band edges are the crystal's own, and leave out the face's states in the gap.", "The cut isn't flat, but goes round some atoms.", "The cut breaks 6.6 Sr–F (2.44 to 2.77 Å) bonds per nm², for the two new faces together.", "The slab is bare and stoichiometric. A learned potential (PET-OMat) chose its cut and starting positions, from which r²SCAN relaxed it, with its middle held. A reconstruction may have been missed.", "The remaining notes are on the crystal's structure and ground state.", "The gap of a halide in r²SCAN is typically 25 to 35% too narrow, by our tests."], "caution": "The crystal's structure or ground state is in some doubt; see the notes after the results.", "structure": {"cell": {"a": 4.654, "b": 7.202, "c": 7.759, "alpha": 104.43, "beta": 84.95, "gamma": 98.4}, "sites": [["Sr", "2i", 0.2399, 0.3203, 0.337], ["As", "2i", 0.3333, 0.1844, 0.8161], ["F", "2i", 0.1051, -0.0289, 0.8239], ["F", "2i", 0.1914, 0.1811, 0.6139], ["F", "2i", 0.0735, 0.3196, 0.9322], ["F", "2i", 0.2549, 0.6012, 0.5863], ["F", "2i", 0.433, 0.6076, 0.2], ["F", "2i", 0.5272, 0.8094, 0.9808], ["F", "2i", 0.4057, -0.0434, 0.2968]], "relaxed_in": "r²SCAN", "starting_structure": "a guess, made by putting other elements into another crystal's structure, and relaxing or resizing it with learned potentials", "slab": {"atoms": 90, "thickness_A": 20.4, "surface_cell": {"a": 7.76, "b": 7.98, "gamma": 80.0}}}, "values": {"surface_energy_J_per_m2": 0.23, "ionisation_energy_eV": 9.73, "electron_affinity_eV": 4.23, "ionisation_energy_hse06_eV": 10.82, "electron_affinity_hse06_eV": 3.84, "gap_at_face_eV": 4.71, "filled_surface_states_above_valence_top_eV": 0.79, "tensile_surface_stress_averaged_over_directions_N_per_m": 0.1, "outer_atoms_move_out_from_slab_middle_A": {"F": 0.09}}, "ground_state": {"method": "r²SCAN", "program": "dft", "energy_above_hull_meV_per_atom": 0, "magnetic_order": "none"}, "notes_on_the_results": {"notes": ["The remaining notes are on the crystal's structure and ground state.", "The crystal's relaxation moved far from the starting structure."]}, "run_times": {"this_property": ["The learned potential PET-OMat, first guess at the structure, which DFT may not use (18 atoms): 9 s on 4 vCPUs (AMD EPYC).", "The learned potential PET-OMat, screening and relaxations of candidate slabs, 3 runs (at most 128 atoms): from 2.4 min (1 face) to 11 min (13 faces) on 16 vCPUs (AMD EPYC), summing to 16 min.", "r²SCAN relaxation in a fixed cell, 6 runs (cell with vacuum): from 25 s (54 atoms, 9 k-points, 10 steps) to 2.0 min (90 atoms, 9 k-points, 7 steps) on 16 vCPUs, summing to 4.9 min.", "r²SCAN single point, 7 runs (cell with vacuum): from 6 s (54 atoms, 4 k-points) to 46 s (90 atoms, 9 k-points) on 16 vCPUs, summing to 3.1 min.", "r²SCAN single point, 5 runs: from 24 s (18 atoms, 60 k-points) to 42 s (36 atoms, 6 k-points, cell with vacuum) on 4 vCPUs (Intel Xeon), summing to 2.7 min.", "r²SCAN single point with band energies, 3 runs (cell with vacuum): from 26 s (54 atoms, 15 k-points, bands at 29 k-points) to 45 s (90 atoms, 9 k-points, bands at 20 k-points) on 16 vCPUs, summing to 1.9 min.", "r²SCAN single point with band energies, 2 runs (18 atoms, bands at 1 k-point): 20 s (24 k-points) and 27 s (40 k-points) on 4 vCPUs (Intel Xeon).", "HSE06 single point, 4 runs: from 17 s (18 atoms, 24 k-points) to 79 s (36 atoms, 6 k-points, cell with vacuum) on 16 vCPUs (Intel Xeon), summing to 3.8 min.", "Together these used 8.1 vCPU-hours.", "These runs were for 3 cuts of its faces together."]}}